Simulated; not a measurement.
{"formula": "Th3Sb4", "space_group": "I-43d", "property": "relaxed structure and formation energy", "method": {"name": "r²SCAN+rVV10", "program": "our DFT code", "known_error": "On compounds with a large volume per atom in our tests, it missed measured formation enthalpies by 0.06 eV per atom and volumes by 1.7% on average. Its competing phases and elements may have used one too. Put on one zero, their energies agreed within 0.13 meV per atom in nine of ten, but about one magnetic run in fifty ended in another state."}, "notes": ["A learned potential took the relaxation's first steps, and DFT finished it. No distortion of lower symmetry was looked for, except any that an order of spins or orbitals brings, so the crystal may be unstable against one.", "The values with spin–orbit coupling rest on a further run, with no atom moved. All the others leave it out. In our tests on ThN and ThTe, the coupling raised the formation energy by 0.01 eV per atom in our DFT code, but by 0.06 and 0.03 in VASP.", "The hull is built from a list of measured and predicted phases of these elements, in the same method. Most of those were relaxed by a learned potential and then loosely by DFT, which in a few left the potential's cell as it was.", "In our tests the cohesive energies of Th to Cm missed by up to 1 eV per atom.", "The formation energy is relative to fcc Th and rhombohedral Sb.", "Our list of phases has no other structure of this formula, so none was compared.", "Thorium has no stable isotope, so this crystal is radioactive.", "Its two gaps alone don't show whether spin–orbit coupling has inverted the bands.", "With spin–orbit coupling a gap in r²SCAN+rVV10 is usually too narrow, unless the bands are inverted, so it needn't be nearer the real one than the gap without."], "caution": "Some of these results are doubtful; see the notes after them.", "values": {"formation_energy_eV_per_atom": -1.115, "energy_above_hull_meV_per_atom": 0, "cohesive_energy_eV_per_atom": 5.44, "band_gap_eV": 0.23, "gap_is_direct": false, "least_direct_gap_eV": 0.47, "density_g_per_cm3": 9.39, "volume_Å3_per_atom": 29.88, "magnetic_order": "none", "formation_energy_with_spin_orbit_eV_per_atom": -1.12, "band_gap_with_spin_orbit_eV": 0.09, "least_direct_gap_with_spin_orbit_eV": 0.42, "dimensions_of_bonding": 3, "is_polar": false, "nearest_neighbours_Å": {"Th–Sb": 3.22}, "neighbours": {"Th": "8 Sb (4 at 3.22 and 4 at 3.30 Å)", "Sb": "6 Th (3 at 3.22 and 3 at 3.30 Å)"}, "shortest_distances_of_other_pairs_Å": {"Sb–Sb": 3.55}, "lowest_mixture_of_other_formulas": [{"formula": "ThSb", "space_group": "Fm-3m", "share_of_atoms": 0.571, "formation_energy_eV_per_atom": -1.085, "structure_is_from": "the Materials Project"}, {"formula": "ThSb2", "space_group": "P4/nmm", "share_of_atoms": 0.429, "formation_energy_eV_per_atom": -0.933, "structure_is_from": "the Materials Project"}], "energy_above_that_mixture_meV_per_atom": -95}, "measured": ["Measured at an unlisted temperature: a = 9.384 Å (Price and Warren, Journal of the Electrochemical Society 112, 510, 1965; COD 1539045). The relaxed volume is 1.2% larger. In the measured cell, the relaxed fractional coordinates put every atom within 0.06 Å of its measured place.", "Measured: volume 29.51 Å³/atom (diffraction)."], "structure": {"cell": {"a": 9.423}, "sites": [["Th", "12a", 0.375, 0, 0.25], ["Sb", "16c", 0.0794, 0.0794, 0.0794]], "relaxed_in": "r²SCAN+rVV10", "before_relaxation": {"source": "a measured one from the Crystallography Open Database", "space_group": "I-43d", "cell": {"a": 9.384}, "sites": [["Th", "12a", 0.375, 0, 0.25], ["Sb", "16c", 0.083, 0.083, 0.083]]}}, "notes_on_the_results": {"notes": ["With a gap as narrow as this crystal's, r²SCAN+rVV10 can put the wrong valley lowest, as it does in Ge.", "The relaxed crystal is itself among the listed phases, one from the Materials Project, and the Materials Project or the COD lists a sample in its space group.", "No moments survive from a start with parallel spins.", "The band gap is indirect, from a point near k = (0.43, 0.02, 0) to Γ. At their nearest, the two edges' k-points lie 0.29 Å⁻¹ apart. The least direct gap lies at Γ. Here k is in the reciprocal axes of the conventional cell.", "In r²SCAN+rVV10, a gap as narrow as this crystal's is often half the real one, or less."]}, "run_times": {"relaxation_and_ground_state": ["Our DFT code, r²SCAN+rVV10 single point, 6 runs (14 atoms): from 10 s (3×3×3 k-mesh, light settings) to 29 s (3×3×3 k-mesh, spin-polarised) on 4 vCPUs (AMD EPYC), summing to 1.9 min.", "Our DFT code, r²SCAN+rVV10 relaxation (14 atoms, 4×4×4 k-mesh, 5 steps): 13 s on 16 vCPUs (AMD EPYC).", "Our DFT code, r²SCAN+rVV10 single point with band energies, 2 runs (14 atoms, 4×4×4 k-mesh): 16 s (bands at 33 k-points) and 16 s (bands at 27 k-points) on 16 vCPUs (AMD EPYC).", "Our DFT code, r²SCAN+rVV10 single point with band energies, 2 runs (14 atoms, 4×4×4 k-mesh): 33 s (bands at 14 k-points) and 42 s (bands at 19 k-points) on 4 vCPUs (AMD EPYC).", "Our DFT code, r²SCAN+rVV10+SOC single point with band energies, 2 runs (14 atoms, 3×3×3 k-mesh): 18 s (with a search for the band edges over many further k-points) and 29 s (bands at 10 k-points) on 16 vCPUs (AMD EPYC).", "Together these used 37 vCPU-minutes."]}}